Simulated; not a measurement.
{"formula": "YCuSn", "space_group": "P6_3/mmc", "property": "band gap", "method": {"name": "HSE06, without phonons or spin–orbit coupling", "program": "dft", "known_error": "In our tests HSE06 closed several narrow gaps, of up to 0.3 eV, and an optical one of 0.75 eV. A zero can also be false where the real crystal has a lower symmetry."}, "caution": "The crystal's structure or ground state is in some doubt; see the notes after the results.", "structure": {"cell": {"a": 4.466, "c": 7.599}, "sites": [["Y", "2a", 0, 0, 0], ["Cu", "2c", "1/3", "2/3", 0.25], ["Sn", "2d", "1/3", "2/3", 0.75]], "relaxed_in": "r²SCAN", "starting_structure": "a calculated one from the Open Quantum Materials Database"}, "values": {"band_gap_eV": 0.0, "band_gap_with_spin_orbit_eV": null}, "ground_state": {"method": "r²SCAN", "program": "dft", "energy_above_hull_meV_per_atom": 50, "band_gap_eV": 0.0, "band_gap_with_spin_orbit_eV": 0.0, "magnetic_order": "none"}, "notes_on_the_results": {"notes": ["HSE06 with spin–orbit coupling wasn't run, since so plain a metal would have no gap with it either.", "The remaining notes are on the crystal's structure and ground state.", "The crystal lies 50 meV per atom above another structure of this formula, one from our own calculations in space group F-43m."]}, "run_times": {"this_property": ["HSE06 single point with band energies (6 atoms, 144 k-points, bands at 3 k-points): 20 s on 16 vCPUs (Intel Xeon)."]}}